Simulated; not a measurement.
{"material": "amorphous In₇₉Sn₂₁ oxide", "family": "amorphous oxide semiconductors", "design": {"base": "In", "second": "Sn", "second_percent": 21, "third": null, "third_percent": 0, "fourth": null, "fourth_percent": 0}, "nominal_atomic_percent": {"In": 30.33, "O": 61.61, "Sn": 8.06}, "method": "One cell of this glass, which learned potentials quenched from the melt and DFT then relaxed. One cell's values scatter about the glass's. Springs kept the hot anions from pairing. So fast a quench leaves more disorder than a real glass has, and the composition may really crystallise or unmix. VASP then calculated the cells in r²SCAN+rVV10 at one k-point, without spin. A cell counts as relaxed if no force is over 0.15 eV/Å. A learned potential proposes how the ions follow a strain or a field, and directions in which it slides are pinned. That can leave one cell's modulus a fifth too high. The moduli are Voigt's averages, an upper bound. Neighbours are counted within 1.32 times the cation's usual distance to its three nearest anions, and their means are over the cations. The mean bond length averages each kind of bond's median. The formation energy is from the elements' crystals and molecules, whose runs had their own cutoff and k-meshes, with no correction. The electrons' responses are plain r²SCAN's. ε∞ is from our DFT code, by perturbation theory on a 3×3×3 mesh, with the cells as VASP had relaxed them. The ions' part of κ is VASP's, with Born charges from a finite field at one k-point. The spectrum is VASP's, of independent electrons on a 3×3×3 mesh, with the empty bands raised by HSE06's shift. Tauc's line is fitted where α is 30,000 to 200,000 per cm, and no gap is given where it ends well below the cells' lowest transitions. The index is at 633 nm, from our DFT code's ε∞, with that spectrum's dispersion.", "check_against_measurements": {"summary": "Against measurements on dense films and bulk glasses of oxides and oxynitrides, this method's mean error, and its root-mean-square error in a change, were: density 1% low and 5% (45 cases); Young's modulus 18% low and 21% (29 cases); index 1% high and 3% (34 cases); dielectric constant κ 3% low and 37% (76 cases); Tauc gap 13% low and 23% (31 cases, and 1 with no value). Over amorphous materials of all sorts, they were 1% high and 2% for 50 bond lengths, and 1% high and 13% for 53 coordination numbers. No formation energy or thermal conductivity was compared. Those cases had ε∞ from VASP's finite field at one k-point, so the index and κ with our DFT code's ε∞ haven't been compared with measurements.", "properties": {"density": {"bar": "met", "least_change_taken_as_resolved": "12%"}, "Young's modulus": {"bar": "missed, with an error in a change of 21% (23% among films), against a bar of 11% and 64% for predicting no change", "least_change_taken_as_resolved": "26%"}, "refractive index": {"bar": "missed, with an error in a change of 4.1% among films, against a bar of 3.5% and 19% for predicting no change", "least_change_taken_as_resolved": "7%"}, "dielectric constant κ": {"bar": "missed, with an error in a change of 37% (45% among films), against a bar of 15% and 90% for predicting no change", "least_change_taken_as_resolved": "57%"}, "mean bond length": {"bar": "missed, with an error in a change of 2.7% among films, against a bar of 2% and 22% for predicting no change", "least_change_taken_as_resolved": "4%"}, "mean coordination number": {"bar": "missed, with an error in a change of 13% (15% among films), against a bar of 10% and 69% for predicting no change", "least_change_taken_as_resolved": "17%"}}}, "atoms_in_the_cell": {"In": 30, "O": 61, "Sn": 8}, "density_g_per_cm3": 6.83, "youngs_modulus_gpa": 119.463, "mean_coordination": 5.737, "mean_bond_length_angstrom": 2.151, "formation_energy_ev_per_atom": -1.781, "static_dielectric_constant": 14.505, "refractive_index": 2.201, "bulk_modulus_gpa": 114.525, "shear_modulus_gpa": 45.041, "electronic_dielectric_constant": 4.488, "hse06_gap_between_levels_at_gamma_ev": 2.006, "failures": [], "structure_from_the_learned_potential": {"cubic_cell_side_angstrom": 10.945, "positions_angstrom": {"In": [[10.646, 1.845, 8.0], [1.23, 1.144, 2.697], [8.479, 1.087, 1.707], [5.182, 0.122, 9.831], [4.037, 2.717, 8.039], [10.6, 3.512, 0.913], [0.447, 6.114, 3.456], [4.41, 10.385, 2.136], [1.747, 4.738, 8.97], [9.633, 8.968, 2.714], [7.062, 2.232, 7.06], [0.101, 7.791, 8.209], [6.665, 6.433, 2.586], [5.744, 8.311, 7.653], [5.947, 2.701, 2.842], [3.193, 4.276, 3.464], [6.55, 10.135, 4.528], [2.486, 1.76, 10.902], [8.663, 7.392, 5.906], [3.718, 7.456, 3.023], [5.75, 5.457, 5.756], [8.403, 10.293, 7.48], [4.171, 4.844, 0.416], [1.515, 9.788, 5.036], [1.706, 7.317, 0.404], [8.4, 4.228, 4.152], [10.874, 10.03, 10.612], [7.647, 9.007, 10.659], [2.588, 6.886, 6.125], [7.193, 2.797, 10.418]], "O": [[1.422, 8.821, 9.658], [10.013, 7.511, 4.155], [7.172, 3.87, 5.787], [8.662, 1.25, 8.276], [4.104, 0.716, 0.609], [10.928, 3.592, 9.544], [9.778, 6.341, 7.35], [10.885, 10.423, 3.852], [9.069, 10.254, 0.768], [4.137, 9.242, 8.945], [6.857, 9.877, 8.848], [1.985, 3.181, 7.313], [5.035, 6.68, 1.315], [8.276, 10.418, 3.366], [6.019, 4.51, 10.539], [10.181, 5.388, 1.698], [7.072, 8.981, 6.138], [7.951, 2.161, 3.643], [0.504, 0.122, 8.734], [10.23, 1.793, 2.741], [1.134, 0.342, 0.741], [5.333, 8.85, 3.304], [10.833, 1.524, 5.775], [9.801, 8.972, 6.859], [5.029, 1.49, 6.619], [2.093, 7.896, 4.298], [4.56, 7.248, 6.324], [2.06, 2.479, 4.31], [4.722, 5.826, 3.896], [8.503, 5.662, 9.991], [7.168, 4.43, 2.458], [9.509, 8.373, 9.829], [5.326, 0.677, 3.727], [4.194, 3.446, 1.854], [1.496, 6.216, 7.67], [2.206, 6.013, 2.178], [9.076, 2.411, 0.181], [5.902, 1.901, 9.029], [10.209, 3.646, 6.99], [1.898, 5.165, 4.941], [7.015, 6.529, 7.274], [7.497, 6.29, 4.518], [2.697, 0.103, 6.273], [2.794, 10.943, 3.553], [3.204, 8.663, 1.203], [0.347, 6.21, 10.106], [7.871, 0.586, 5.804], [6.091, 7.327, 9.611], [4.636, 3.145, 4.522], [6.58, 1.589, 1.107], [10.928, 8.144, 1.263], [3.222, 0.89, 9.021], [7.765, 3.81, 8.494], [3.282, 6.413, 10.235], [10.454, 4.347, 4.284], [1.539, 2.954, 1.441], [1.653, 8.776, 6.928], [5.737, 9.542, 0.4], [5.009, 4.61, 7.688], [8.122, 7.621, 1.418], [3.147, 3.551, 9.913]], "Sn": [[9.557, 4.771, 8.497], [9.414, 0.933, 4.48], [9.645, 6.748, 0.292], [2.33, 10.191, 8.229], [4.545, 7.992, 10.719], [3.787, 1.345, 5.005], [6.511, 5.433, 8.867], [0.797, 3.482, 5.625]]}}, "structure_relaxed_by_dft": {"cubic_cell_side_angstrom": 10.93, "positions_angstrom": {"In": [[10.634, 1.847, 8.006], [1.225, 1.134, 2.697], [8.467, 1.08, 1.694], [5.185, 0.136, 9.839], [4.036, 2.705, 8.023], [10.593, 3.504, 0.947], [0.448, 6.117, 3.457], [4.407, 10.367, 2.139], [1.758, 4.743, 8.966], [9.611, 8.955, 2.709], [7.054, 2.229, 7.042], [0.106, 7.786, 8.19], [6.649, 6.429, 2.58], [5.746, 8.306, 7.646], [5.938, 2.686, 2.831], [3.171, 4.257, 3.442], [6.539, 10.13, 4.535], [2.478, 1.777, 10.89], [8.65, 7.383, 5.894], [3.708, 7.445, 3.019], [5.735, 5.438, 5.741], [8.412, 10.285, 7.482], [4.175, 4.835, 0.416], [1.497, 9.771, 5.032], [1.703, 7.304, 0.4], [8.388, 4.226, 4.131], [10.859, 10.017, 10.587], [7.634, 8.993, 10.644], [2.59, 6.875, 6.113], [7.189, 2.793, 10.393]], "O": [[1.43, 8.807, 9.65], [10.003, 7.511, 4.161], [7.159, 3.856, 5.763], [8.655, 1.253, 8.292], [4.068, 0.701, 0.612], [0.003, 3.58, 9.54], [9.756, 6.341, 7.348], [10.863, 10.412, 3.841], [9.062, 10.239, 0.761], [4.135, 9.231, 8.932], [6.854, 9.875, 8.842], [1.991, 3.178, 7.301], [5.028, 6.672, 1.304], [8.257, 10.402, 3.361], [6.012, 4.501, 10.518], [10.16, 5.385, 1.714], [7.073, 8.976, 6.14], [7.931, 2.155, 3.632], [0.503, 0.109, 8.712], [10.217, 1.812, 2.738], [1.099, 0.378, 0.727], [5.329, 8.832, 3.312], [10.815, 1.518, 5.773], [9.804, 8.969, 6.83], [5.029, 1.461, 6.602], [2.077, 7.882, 4.286], [4.558, 7.242, 6.324], [2.049, 2.468, 4.308], [4.699, 5.808, 3.888], [8.49, 5.649, 9.984], [7.15, 4.424, 2.436], [9.495, 8.358, 9.807], [5.315, 0.676, 3.719], [4.195, 3.423, 1.844], [1.488, 6.203, 7.652], [2.201, 5.994, 2.165], [9.065, 2.425, 0.191], [5.891, 1.903, 9.007], [10.19, 3.645, 6.972], [1.893, 5.156, 4.937], [7.009, 6.521, 7.256], [7.484, 6.284, 4.504], [2.684, 0.103, 6.269], [2.789, 10.915, 3.553], [3.194, 8.653, 1.202], [0.342, 6.191, 10.097], [7.869, 0.586, 5.804], [6.092, 7.32, 9.604], [4.618, 3.145, 4.519], [6.561, 1.562, 1.078], [10.913, 8.126, 1.271], [3.215, 0.895, 9.013], [7.763, 3.806, 8.473], [3.276, 6.403, 10.203], [10.441, 4.345, 4.276], [1.559, 2.972, 1.469], [1.662, 8.756, 6.917], [5.729, 9.527, 0.412], [5.005, 4.597, 7.675], [8.107, 7.615, 1.416], [3.153, 3.548, 9.901]], "Sn": [[9.557, 4.764, 8.492], [9.398, 0.938, 4.472], [9.626, 6.733, 0.298], [2.336, 10.178, 8.217], [4.535, 7.983, 10.697], [3.775, 1.344, 4.999], [6.509, 5.428, 8.852], [0.799, 3.479, 5.622]]}}, "run_times": ["melt and quench on the learned potential PET-MAD-S 1.6, 3 runs (99 atoms): 3,208 to 3,982 s each on 16 vCPUs (AMD EPYC, Intel Xeon).", "r²SCAN response to a field in our DFT code, 4 runs (99 atoms): 31 to 34 s each on one H100."]}